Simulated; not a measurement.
{"formula": "Pd2Bi3", "space_group": "R-3c", "property": "relaxed structure and formation energy", "method": {"name": "r²SCAN+rVV10", "program": "dft"}, "notes": ["A learned potential took the relaxation's first steps, and DFT finished it. No distortion of lower symmetry was looked for, except any that an order of spins or orbitals brings, so the crystal may be unstable against one.", "The values with spin–orbit coupling rest on a further run, with no atom moved. All the others leave it out. In our tests on four compounds of Pb, formation energies lay 0.12 eV per atom below measured enthalpies on average without the coupling, and 0.03 below with it.", "The hull is built from a list of measured and predicted phases of these elements, in the same method. Most of those were relaxed by a learned potential and then loosely by DFT, which in a few left the potential's cell as it was.", "In our tests the cohesive energies of 22 transition metals missed by 0.4 eV per atom on average, and a compound carries its elements' errors in proportion.", "Without spin–orbit coupling, which lowers free atoms of Tl, Pb, Bi and Po, the cohesive energy is too high.", "The states at the Fermi level are averaged over about 0.1 eV.", "The formation energy is relative to fcc Pd (ferromagnetic in r²SCAN+rVV10, unlike the real metal; the moments lower that metal by about 10 meV per Pd atom) and rhombohedral Bi.", "Our list of phases has no other structure of this formula, so none was compared."], "values": {"formation_energy_eV_per_atom": -0.197, "energy_above_hull_meV_per_atom": 59, "cohesive_energy_eV_per_atom": 3.5, "band_gap_eV": 0.0, "states_at_fermi_level_per_eV_per_atom": 0.5, "unenhanced_sommerfeld_coefficient_mJ_per_K2_per_mol_of_atoms": 1.18, "density_g_per_cm3": 11.12, "volume_Å3_per_atom": 25.07, "magnetic_order": "none", "formation_energy_with_spin_orbit_eV_per_atom": -0.156, "band_gap_with_spin_orbit_eV": 0.0, "states_at_fermi_level_with_spin_orbit_per_eV_per_atom": 0.52, "dimensions_of_bonding": 3, "is_polar": false, "nearest_neighbours_Å": {"Pd–Bi": 2.74}, "neighbours": {"Pd": "6 Bi (3 at 2.74 and 3 at 2.84 Å) and 1 Pd at 2.88 Å", "Bi": "4 Pd (2 at 2.74 and 2 at 2.84 Å)"}, "shortest_distances_of_other_pairs_Å": {"Bi–Bi": 3.67}, "lowest_mixture_of_other_formulas": [{"formula": "PdBi2", "space_group": "Fm-3m", "share_of_atoms": 0.6, "formation_energy_eV_per_atom": -0.222, "structure_is_from": "Alexandria"}, {"formula": "PdBi", "space_group": "P6_3/mmc", "share_of_atoms": 0.4, "formation_energy_eV_per_atom": -0.306, "structure_is_from": "the Materials Project"}], "energy_above_that_mixture_meV_per_atom": 59}, "structure": {"cell": {"a": 7.195, "c": 16.778}, "sites": [["Pd", "12c", 0, 0, 0.1641], ["Bi", "18e", 0.3394, 0, 0.25]], "relaxed_in": "r²SCAN+rVV10", "before_relaxation": {"source": "a calculated one from the Alexandria database", "space_group": "R-3c", "cell": {"a": 7.259, "c": 17.172}, "sites": [["Pd", "12c", 0, 0, 0.1649], ["Bi", "18e", 0.3402, 0, 0.25]]}}, "notes_on_the_results": {"notes": ["The PdBi₂ in the mixture lies 8 meV per atom below a measured form, which is in space group C2/m (COD 9012855).", "The relaxed crystal is itself among the listed phases, one from Alexandria.", "No lower state came from starting with parallel spins."], "on_the_method": {"known_error": "On compounds with a large volume per atom in our tests, it missed measured formation enthalpies by 0.06 eV per atom and volumes by 1.7% on average. Its competing phases and elements may have used any of our builds. Put on one zero, their energies agreed within 0.13 meV per atom in nine of ten, but about one magnetic run in fifty ended in another state."}}, "run_times": {"relaxation_and_ground_state": ["The learned potential PET-MAD, first guess at the structure, which DFT may not use (10 atoms): 12 s on 4 vCPUs (Intel Xeon).", "r²SCAN+rVV10 single point, 5 runs (10 atoms): from 10 s (5×5×5 k-mesh, light settings) to 22 s (7×7×7 k-mesh) on 4 vCPUs (Intel Xeon), summing to 77 s.", "r²SCAN+rVV10 relaxation, 2 runs (10 atoms, 5 steps): 12 s (175 k-points) and 16 s (7×7×7 k-mesh) on 16 vCPUs.", "r²SCAN+rVV10 single point with band energies (10 atoms, 6×6×6 k-mesh, bands at 111 k-points): 10 s on 16 vCPUs (AMD EPYC).", "r²SCAN+rVV10 single point with density of states (10 atoms, 80 k-points, 640-point k-mesh for the density of states): 15 s on 16 vCPUs (Intel Xeon).", "r²SCAN+rVV10+SOC single point with density of states (10 atoms, 80 k-points, 640-point k-mesh for the density of states): 22 s on 16 vCPUs (AMD EPYC).", "Together these used 26 vCPU-minutes."]}}